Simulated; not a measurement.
{"formula": "La2Mg3Ag2", "space_group": "C2/m", "property": "optical response and colour of a metal", "method": {"name": "r²SCAN", "program": "dft", "known_error": "In our tests on 21 metals, its reflectance near 633 nm missed the measured one by 4 percentage points in the median, but by 19 to 28 in copper, TiN and AuAl₂, and in an earlier test by 38 in VN."}, "notes": ["The spectrum is that of independent particles, without local fields or spin–orbit coupling. The free electrons' damping isn't calculated, but taken as 0.1 eV. The transitions between bands are smeared by 0.1 eV, and their lifetimes, which would smooth peaks and dips, are left out.", "A reflectance is a flat surface's at normal incidence, and the colour is that of its mirror reflection in daylight. They and ε are means over polarisations. The film is free-standing and has that mean ε, and the sunlight is AM1.5G. The sphere is far smaller than the wavelength, and a value for a range is a mean over photon energy.", "r²SCAN puts the filled d bands of Ag too high, so any transitions from them begin too low, in a true metal by some tenths of an eV. r²SCAN misplaces the f levels of La, so the transitions from or to them are unreliable.", "The lowest plasmon is taken as the first energy at which ε₁ rises through zero with an ε₂ under 2, or under 5 if that zero is sharp. The strongest peak of energy loss can lie far higher. Over 8 eV ε₁ often grazes zero, so the plasmon can be many eV wide, and another zero could have counted. Its energy hasn't been tested against measurement."], "structure": {"cell": {"a": 10.762, "b": 4.437, "c": 7.743, "beta": 94.48}, "sites": [["La", "4i", 0.3708, 0, 0.6592], ["Mg", "2a", 0, 0, 0], ["Mg", "4i", 0.3238, 0, 0.1288], ["Ag", "4i", 0.0821, 0, 0.6551]], "relaxed_in": "r²SCAN", "starting_structure": "a calculated one from the Alexandria database"}, "values": {"unscreened_plasma_energy_of_free_electrons_eV": 3.68, "least_unscreened_plasma_energy_over_polarisations_eV": 3.01, "polarisation_of_plasmon_and_onset": "in the direction in which the crystal conducts best", "lowest_plasmon_eV": 10.67, "interband_onset_eV": null, "reflectance_percent": {"450 nm": 59, "550 nm": 64, "633 nm": 66, "650 nm": 66}, "permittivity_at_633_nm": {"ε1": -10, "ε2": 15}, "interband_ε2": {"0.5 eV": 77, "0.75 eV": 59, "1 eV": 43, "1.25 eV": 28, "1.5 eV": 21, "2 eV": 14, "3 eV": 6.7, "5 eV": 4.4}, "plasmonic_quality_−ε1/ε2_at_633_nm": 0.67, "colour_CIELAB": {"L*": 84, "a*": 0, "b*": 4, "C*": 4}, "sunlight_absorbed_by_an_opaque_piece_percent": 33, "daylight_through_a_10_nm_film_percent": 32, "width_of_hyperbolic_range_eV": 0.0, "absorption_of_a_small_sphere_in_water_um2_per_um3": {"400 to 700 nm": 25, "700 to 1350 nm": 4.7}, "mean_interband_ε2_from_800_to_2500_nm": 43}, "ground_state": {"method": "r²SCAN", "program": "dft", "energy_above_hull_meV_per_atom": 60, "magnetic_order": "none"}, "notes_on_the_results": {"notes": ["The free electrons' plasma energy is 3.68 eV (4.4 along b, 3.5 at 24° from a and 3.0 at 19° from c). The plasmon is given for light polarised in the direction in which the crystal conducts best. With the transitions between bands, the lowest plasmon lies at 10.67 eV, where that polarisation's ε₁ rises through zero and ε₂, with the free electrons' part, is 0.60.", "For light polarised in the direction in which the crystal conducts best, the ε₂ of the transitions between bands is already over 1 at 0.3 eV, the lowest energy that is looked at, so no onset is given. A clear window, in which it stays under 1 just above the plasmon, is looked for only where the plasmon lies under 5 eV.", "At 633 nm, by axis, ε is −12 + 11i along b, −11 + 18i along a and −6.6 + 15i perpendicular to the ab plane. Depending on the polarisation, the reflectance runs from 60 to 72%, a contrast of 12 points.", "The absorption of a small sphere of it in water has no strong, clear peak between 0.5 and 5 eV, but rises to 107 μm² per μm³ by 5 eV. The sphere's plasmon needs ε₁ near −3.5 and a small ε₂.", "The remaining notes are on the crystal's structure and ground state.", "Another structure of this formula, one from Alexandria in space group C2/m too but with its atoms arranged differently, lies 51 meV per atom below the crystal."]}, "run_times": {"this_property": ["r²SCAN single point with independent-particle optics (7 atoms, 320 k-points, 80-point k-mesh for the optics, 122 bands, k·p interpolation between the k-points): 2.2 min on 4 vCPUs (Intel Xeon)."]}}